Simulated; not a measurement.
{"formula": "Ta2FeSi2", "space_group": "C2/m", "property": "relaxed structure and formation energy", "method": {"name": "r²SCAN", "program": "dft", "known_error": "On magnetic metals in our tests, it missed measured formation enthalpies by 0.08 eV per atom and volumes by 2% on average. Its competing phases and elements may have used one too. Put on one zero, their energies agreed within 0.13 meV per atom in nine of ten, but about one magnetic run in fifty ended in another state."}, "notes": ["A learned potential took the relaxation's first steps, and DFT finished it. No distortion of lower symmetry was looked for, except any that an order of spins or orbitals brings, so the crystal may be unstable against one.", "The values with spin–orbit coupling rest on a further run, with no atom moved and the spins started along c. All the others leave it out.", "The hull is built from a list of measured and predicted phases of these elements, in the same method. Most of those were relaxed by a learned potential and then loosely by DFT, which in a few left the potential's cell as it was.", "In our tests the cohesive energies of 22 transition metals missed by 0.4 eV per atom on average, and a compound carries its elements' errors in proportion.", "The states at the Fermi level are averaged over about 0.1 eV.", "A label such as Ta1 counts that element's sites, in the structure's order.", "The formation energy is relative to bcc Ta, ferromagnetic bcc Fe and diamond Si.", "Our list of phases has no other structure of this formula, so none was compared.", "r²SCAN puts the magnetic metals Cr, Fe and Co too low in energy beside many of their compounds, so one that has been made can seem unstable, most of all where that element is among its competing phases. In our tests, the formation energies of CoSb, Co₂P, Zr₂Co, HfCo₂, FeGe, FeSi and Cr₃Si lay about 0.1 to 0.2 eV per atom above measured ones, but those of Pt's alloys with Cr or Fe (CrPt₃, FePt, FePt₃ and Fe₃Pt) lay about as far below."], "caution": "Some of these results are doubtful; see the notes after them.", "values": {"formation_energy_eV_per_atom": -0.495, "energy_above_hull_meV_per_atom": 56, "cohesive_energy_eV_per_atom": 6.48, "band_gap_eV": 0.0, "states_at_fermi_level_per_eV_per_atom": 0.43, "unenhanced_sommerfeld_coefficient_mJ_per_K2_per_mol_of_atoms": 1.01, "density_g_per_cm3": 11.23, "volume_Å3_per_atom": 14.02, "magnetic_order": "antiferromagnetic", "kind_of_order_is_decided_in_this_method": true, "net_moment_μB_per_formula_unit": 0.0, "formation_energy_with_spin_orbit_eV_per_atom": -0.496, "band_gap_with_spin_orbit_eV": 0.0, "states_at_fermi_level_with_spin_orbit_per_eV_per_atom": 0.42, "dimensions_of_bonding": 3, "is_polar": false, "nearest_neighbours_Å": {"Fe–Si": 2.18, "Ta–Si": 2.58}, "neighbours": {"Ta1": "6 Si (2 at 2.58, 2 at 2.68 and 2 at 2.73 Å), 4 Fe (2 at 2.74, 1 at 2.78 and 1 at 2.83 Å) and 5 Ta at 3.11 to 3.36 Å [1 more Si at 3.14 Å]", "Ta2": "6 Si at 2.58 to 2.78 Å, 2 Fe at 2.99 Å and 7 Ta at 3.17 to 3.36 Å", "Fe": "4 Si (2 at 2.18, 1 at 2.24 and 1 at 2.30 Å), 6 Ta at 2.74 to 2.99 Å and 2 Fe at 2.78 Å", "Si1": "3 Fe (2 at 2.18 and 1 at 2.24 Å), 1 Si at 2.40 Å and 5 Ta (1 at 2.58, 2 at 2.68 and 2 at 2.73 Å)", "Si2": "1 Fe at 2.30 Å, 1 Si at 2.36 Å and 7 Ta at 2.58 to 2.78 Å"}, "lowest_mixture_of_other_formulas": [{"formula": "Ta4Fe4Si7", "space_group": "I4/mmm", "share_of_atoms": 0.4, "formation_energy_eV_per_atom": -0.473, "structure_is_from": "the Materials Project"}, {"formula": "Ta5Si3", "space_group": "I4/mcm", "share_of_atoms": 0.32, "formation_energy_eV_per_atom": -0.669, "structure_is_from": "the Materials Project"}, {"formula": "TaFeSi", "space_group": "Pnma", "share_of_atoms": 0.28, "formation_energy_eV_per_atom": -0.527, "structure_is_from": "the Materials Project"}], "energy_above_that_mixture_meV_per_atom": 56}, "structure": {"cell": {"a": 9.536, "b": 3.73, "c": 9.004, "beta": 118.88}, "sites": [["Ta", "4i", 0.0084, 0, 0.1768], ["Ta", "4i", 0.1899, 0, 0.6003], ["Fe", "4i", 0.2788, 0, 0.1259], ["Si", "4i", 0.3565, 0, 0.9273], ["Si", "4i", 0.4848, 0, 0.6225]], "relaxed_in": "r²SCAN", "before_relaxation": {"source": "a calculated one from the Alexandria database", "space_group": "C2/m", "cell": {"a": 9.591, "b": 3.754, "c": 9.033, "beta": 118.8}, "sites": [["Ta", "4i", 0.0092, 0, 0.1777], ["Ta", "4i", 0.1894, 0, 0.6011], ["Fe", "4i", 0.2781, 0, 0.1266], ["Si", "4i", 0.3571, 0, 0.9281], ["Si", "4i", 0.484, 0, 0.6225]]}}, "notes_on_the_results": {"notes": ["The relaxed crystal is itself among the listed phases, one from Alexandria.", "DFT often gives a metal weak moments that the real one lacks, so this one's may not be real."]}, "run_times": {"relaxation_and_ground_state": ["The learned potential PET-OMat, first guess at the structure, which DFT may not use (10 atoms): 10 s on 4 vCPUs (Intel Xeon).", "r²SCAN single point, 4 runs (10 atoms): from 12 s to 16 s (both of those: 72 k-points, spin-polarised) on 4 vCPUs (AMD EPYC), summing to 57 s.", "r²SCAN single point, 24 runs: from 10 s (10 atoms, 675 k-points) to 54 s (20 atoms, 192 k-points, spin-polarised, light settings) on 16 vCPUs (AMD EPYC), summing to 10 min.", "r²SCAN relaxation, 6 runs: from 14 s (10 atoms, 288 k-points, 6 steps) to 67 s (10 atoms, 288 k-points, spin-polarised, 12 steps) on 16 vCPUs, summing to 3.6 min.", "r²SCAN single point with band energies (20 atoms, 320 k-points, bands at 232 k-points, spin-polarised): 54 s on 16 vCPUs (AMD EPYC).", "r²SCAN single point with density of states (20 atoms, 72 k-points, 576-point k-mesh for the density of states, spin-polarised): 32 s on 16 vCPUs (AMD EPYC).", "r²SCAN+SOC single point with density of states (20 atoms, 72 k-points, 576-point k-mesh for the density of states): 9.2 min on 16 vCPUs (AMD EPYC).", "Together these used 6.6 vCPU-hours."]}}